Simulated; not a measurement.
{"material": "amorphous SiO₂/largely crystalline HfO₂ with an oxide layer of 50% Ca and 50% V", "family": "dipole layers between amorphous silica and largely crystalline hafnia", "design": {"dopant": "V", "codopant": "Ca", "share": 50}, "added_cations_1e14_per_cm2": {"Ca": 3.63, "V": 3.63}, "method": "Learned potentials made this structure. NEP89 quenched the two films, and PET-MAD relaxed them, and then, with every mass set to 25 u, melted the middle of the stack at 5000 K, held it at 3200 K for 4.5 ps, cooled it to 1400 K in 9 ps and then to 100 K, and relaxed it. r²SCAN at 500 eV (PAW, Γ point, dipole correction) then relaxed it for up to 12 steps, towards 0.12 eV/Å. Atoms tagged 0 stayed where the potentials put them, and those tagged 2 moved as one body. The undoped stacks' and crystalline oxides' values were calculated beforehand in the DFT code, with the same PAW files. A threshold shift is the vacuum step of a blank, which is the same stack with a layer of HfO₂, less this stack's.", "check_against_measurements": "This method missed its check: for six elements, differences between mean shifts were 0.32 V off, where 0.25 was allowed and predicting no change gives 0.44. That supports a large change's direction, and not its size. The other quantities are unchecked. No measured shift was compared for Ca. No measured shift was compared for V.", "limits": "There is no silicon channel, gate metal or fixed charge, and the layer was put at the interface by hand. The potentials have no explicit long-range electrostatics. PET-MAD's energies favour large dipoles more than r²SCAN's do, so it probably exaggerates differences between layers. The slab's free faces can set its gap. The melt's height is fixed by an assumed volume for each oxide, which the added thickness mostly repeats.", "note": "This is one small glass. Its step scatters from glass to glass by 0.6 to 1.2 V, depending on the layer, so only the mean of many is a prediction. A state's shares are as the DFT code divides it among the atoms, and another division would give other shares.", "zero_of_the_shifts": "The blank only adds HfO₂ to HfO₂, which should shift nothing, yet its vacuum step lies 0.26 ± 0.05 V from that of the stack with no layer, for an unknown cause. So the zero of these shifts is unsure by about that much, and those from the blank were mostly more negative than the measured ones.", "threshold_shift_of_all_cells_V": {"mean": -0.454, "standard_error": 0.074, "cells": 126, "mean_from_the_stack_with_no_layer": -0.197}, "r2SCAN": {"vacuum_step_hafnia_less_silica_eV": -1.136, "slab_gap_eV": 1.528, "highest_filled_state_shares": {"O": 0.94, "Si": 0.05, "Hf": 0.0, "V": 0.0, "Ca": 0.01}, "lowest_empty_state_shares": {"O": 0.25, "Si": 0.0, "Hf": 0.02, "V": 0.72, "Ca": 0.0}, "threshold_shift_V": -0.49, "largest_force_left_eV_per_angstrom": 0.195, "dopants": {"Ca": {"effective_coordination_number": 5.14, "oxygen_bond_angstrom": 2.327, "share_of_its_oxygens_on_Si": 0.42, "share_of_its_oxygens_on_Hf": 0.58}, "V": {"effective_coordination_number": 3.92, "oxygen_bond_angstrom": 1.73, "share_of_its_oxygens_on_Si": 0.12, "share_of_its_oxygens_on_Hf": 0.69}}, "Si_O_Si_bridges": 44, "oxygens_on_one_Si": 8, "O_O_bonds": 0}, "structure_from_the_learned_potentials": {"cell_angstrom": [10.5, 10.5, 29.0], "elements": "O Si O O O O O O O O O O O Si Si Si O O Si Si O O O O Si Si O Si Si O Si O Si O O O O Si O Si Si O O O Si O O O O O Si O O O O O O O Si O Si O Si O O Si Si Si Si O O O O Hf O O O Hf O O O Hf O O Hf O O Hf Hf O O Hf O O O O Hf O O O O Hf Hf O Hf O Hf Hf O Hf O O O Hf O O Hf O O Hf O O O Hf Hf O Hf O O O O Hf Hf O O Hf O O O O O Hf O O O O V O O O O O O O O Ca O V O O O V Ca Ca Ca V", "tags": "1001100011101111001100100000111001101100011111010110100111100001110011001211212221112211222111111221212222212112122211212211211122122112211122211111111111111111111111", "positions_angstrom": [[7.025, 9.312, 13.166], [8.002, 7.991, 5.907], [7.133, 3.147, 7.278], [7.88, 6.63, 9.393], [1.046, 5.805, 10.366], [8.863, 3.274, 5.37], [6.727, 7.056, 5.52], [1.797, 2.548, 8.357], [10.388, 7.489, 11.978], [3.081, 4.53, 14.594], [4.472, 5.527, 12.611], [3.029, 1.208, 6.443], [10.11, 10.105, 11.893], [6.308, 0.118, 13.636], [9.5, 3.551, 11.528], [3.284, 5.902, 13.644], [7.755, 9.486, 5.245], [6.931, 1.698, 5.021], [4.733, 4.701, 11.238], [2.91, 8.61, 11.09], [6.109, 5.636, 7.653], [7.339, 0.576, 7.382], [10.144, 3.521, 10.036], [2.779, 5.827, 8.259], [5.842, 5.8, 6.066], [6.678, 1.872, 8.148], [9.803, 2.257, 7.826], [6.895, 0.259, 5.823], [5.088, 9.247, 9.268], [1.823, 5.954, 12.937], [0.581, 6.032, 11.905], [10.271, 7.116, 8.038], [10.006, 3.238, 6.507], [2.683, 8.74, 12.667], [5.271, 3.221, 11.574], [5.298, 10.439, 5.825], [5.831, 5.402, 10.299], [6.67, 2.479, 11.306], [10.113, 4.796, 6.953], [2.876, 5.554, 6.659], [8.895, 7.682, 8.697], [6.982, 2.079, 9.748], [7.896, 3.495, 11.643], [6.458, 9.932, 9.563], [0.036, 8.786, 11.027], [0.536, 1.154, 10.136], [8.03, 8.326, 7.492], [3.331, 4.528, 10.451], [1.516, 6.285, 6.074], [3.232, 7.096, 10.598], [0.501, 1.012, 11.78], [4.183, 9.732, 7.991], [6.646, 1.198, 12.329], [0.881, 2.665, 5.858], [4.234, 6.1, 5.935], [9.37, 8.715, 9.874], [1.791, 1.062, 12.672], [4.112, 9.506, 10.566], [2.579, 5.829, 9.842], [3.01, 3.944, 6.466], [10.464, 6.344, 6.614], [6.355, 4.455, 5.251], [4.367, 0.51, 7.029], [10.018, 4.882, 12.295], [1.481, 8.967, 10.374], [6.288, 6.357, 9.085], [2.219, 2.569, 6.777], [7.271, 3.165, 5.665], [0.34, 2.373, 9.092], [5.357, 7.652, 9.04], [9.401, 7.14, 5.608], [5.075, 1.674, 7.931], [2.55, 0.743, 15.499], [9.177, 10.029, 23.551], [7.53, 9.909, 20.064], [0.446, 9.877, 20.149], [5.677, 8.565, 22.157], [0.994, 0.143, 16.501], [2.177, 0.788, 21.971], [2.178, 3.314, 22.159], [7.428, 0.822, 23.927], [7.523, 8.44, 18.596], [5.699, 9.553, 18.352], [6.957, 0.852, 15.017], [7.426, 7.447, 22.447], [3.926, 6.073, 23.918], [4.764, 10.418, 14.14], [4.077, 3.157, 18.731], [2.178, 10.03, 23.552], [3.928, 8.881, 23.978], [9.175, 0.783, 21.968], [5.724, 0.454, 19.912], [9.155, 9.485, 18.185], [5.567, 1.775, 18.354], [1.264, 8.979, 15.518], [7.07, 7.324, 20.237], [9.323, 0.464, 19.75], [3.928, 0.823, 23.922], [2.178, 8.564, 22.16], [5.419, 5.601, 15.767], [5.678, 6.04, 21.966], [2.286, 5.934, 19.869], [3.927, 2.198, 22.452], [9.177, 3.308, 22.162], [5.678, 4.782, 23.548], [7.424, 3.633, 23.977], [3.926, 7.449, 22.449], [7.353, 3.114, 18.543], [7.426, 8.881, 23.974], [3.781, 8.592, 18.622], [3.997, 1.965, 20.367], [0.429, 3.63, 23.977], [8.001, 1.193, 17.66], [5.678, 10.032, 23.551], [9.179, 8.56, 22.159], [0.425, 6.071, 23.927], [9.429, 5.44, 19.8], [4.016, 7.256, 20.296], [9.181, 6.032, 21.966], [2.005, 0.66, 19.866], [2.172, 6.037, 21.968], [3.928, 3.632, 23.977], [0.779, 3.297, 16.628], [3.027, 9.23, 14.535], [0.427, 7.443, 22.452], [3.229, 4.769, 17.41], [5.735, 5.797, 19.854], [7.5, 4.704, 19.996], [0.428, 8.88, 23.979], [7.427, 6.074, 23.919], [0.452, 6.857, 20.36], [2.177, 4.781, 23.55], [7.426, 2.196, 22.453], [9.324, 3.634, 18.579], [3.812, 10.0, 20.05], [0.428, 2.195, 22.451], [5.677, 3.315, 22.157], [9.89, 1.156, 15.506], [0.918, 4.552, 19.264], [0.392, 1.974, 20.379], [5.68, 0.789, 21.97], [9.178, 4.78, 23.551], [0.425, 0.82, 23.923], [2.288, 2.259, 18.465], [3.925, 4.679, 20.053], [4.491, 2.844, 16.268], [5.326, 7.325, 16.328], [8.944, 6.782, 18.484], [0.05, 1.236, 18.11], [3.677, 7.169, 14.574], [7.914, 3.197, 16.213], [2.16, 9.929, 18.081], [4.167, 8.754, 16.396], [5.761, 4.348, 18.29], [10.055, 2.25, 12.346], [5.016, 0.563, 16.403], [7.427, 1.955, 20.228], [4.128, 4.444, 16.06], [5.272, 6.997, 18.051], [2.338, 7.196, 18.355], [6.817, 7.971, 16.274], [0.544, 2.994, 18.209], [1.661, 2.517, 14.326], [0.351, 8.167, 18.537], [7.744, 9.891, 11.216], [8.271, 1.594, 16.033]]}, "structure_after_r2SCAN": {"cell_angstrom": [10.5, 10.5, 29.0], "elements": "O Si O O O O O O O O O O O Si Si Si O O Si Si O O O O Si Si O Si Si O Si O Si O O O O Si O Si Si O O O Si O O O O O Si O O O O O O O Si O Si O Si O O Si Si Si Si O O O O Hf O O O Hf O O O Hf O O Hf O O Hf Hf O O Hf O O O O Hf O O O O Hf Hf O Hf O Hf Hf O Hf O O O Hf O O Hf O O Hf O O O Hf Hf O Hf O O O O Hf Hf O O Hf O O O O O Hf O O O O V O O O O O O O O Ca O V O O O V Ca Ca Ca V", "tags": "1001100011101111001100100000111001101100011111010110100111100001110011001211212221112211222111111221212222212112122211212211211122122112211122211111111111111111111111", "positions_angstrom": [[7.513, 9.314, 12.652], [8.002, 7.991, 5.907], [7.133, 3.147, 7.278], [7.9, 6.604, 9.367], [1.082, 5.717, 10.394], [8.863, 3.274, 5.37], [6.727, 7.056, 5.52], [1.797, 2.548, 8.357], [10.436, 7.315, 12.055], [3.394, 4.287, 14.52], [4.566, 5.382, 12.509], [3.029, 1.208, 6.443], [10.277, 9.974, 11.948], [6.74, -0.049, 13.39], [9.488, 3.455, 11.514], [3.407, 5.681, 13.582], [7.755, 9.486, 5.245], [6.931, 1.698, 5.021], [4.763, 4.597, 11.121], [2.961, 8.509, 11.106], [6.109, 5.636, 7.653], [7.339, 0.576, 7.382], [10.203, 3.461, 10.054], [2.779, 5.827, 8.259], [5.842, 5.8, 6.066], [6.678, 1.872, 8.148], [9.803, 2.257, 7.826], [6.895, 0.259, 5.823], [5.092, 9.243, 9.268], [1.916, 5.738, 12.956], [0.649, 5.864, 11.954], [10.271, 7.116, 8.038], [10.006, 3.238, 6.507], [2.83, 8.69, 12.694], [5.272, 3.106, 11.436], [5.298, 10.439, 5.825], [5.863, 5.32, 10.22], [6.73, 2.496, 11.266], [10.113, 4.796, 6.953], [2.876, 5.554, 6.659], [8.895, 7.682, 8.697], [7.096, 2.06, 9.72], [7.884, 3.594, 11.591], [6.427, 9.999, 9.524], [0.065, 8.618, 11.109], [0.368, 0.998, 9.998], [8.03, 8.326, 7.492], [3.35, 4.433, 10.365], [1.516, 6.285, 6.074], [3.302, 6.99, 10.633], [0.462, 0.946, 11.66], [4.183, 9.732, 7.991], [6.779, 1.231, 12.269], [0.881, 2.665, 5.858], [4.234, 6.1, 5.935], [9.416, 8.636, 9.921], [1.812, 1.316, 12.349], [4.098, 9.456, 10.543], [2.6, 5.768, 9.842], [3.01, 3.944, 6.466], [10.464, 6.344, 6.614], [6.355, 4.455, 5.251], [4.367, 0.51, 7.029], [10.141, 4.668, 12.359], [1.504, 8.772, 10.42], [6.311, 6.354, 9.076], [2.219, 2.569, 6.777], [7.271, 3.165, 5.665], [0.341, 2.326, 9.07], [5.396, 7.656, 9.055], [9.401, 7.14, 5.608], [5.075, 1.674, 7.931], [2.949, 0.433, 15.212], [9.993, 9.739, 23.32], [8.365, 9.617, 19.844], [1.31, 9.586, 19.871], [6.492, 8.275, 21.926], [1.506, -0.114, 16.391], [2.993, 0.498, 21.74], [2.993, 3.023, 21.928], [8.243, 0.532, 23.695], [8.344, 8.188, 18.399], [6.528, 9.296, 18.116], [7.534, 0.627, 14.739], [8.242, 7.156, 22.216], [4.741, 5.783, 23.687], [5.287, 10.092, 14.043], [4.828, 2.91, 18.5], [2.993, 9.74, 23.321], [4.744, 8.591, 23.747], [9.991, 0.492, 21.737], [6.559, 0.2, 19.673], [9.987, 9.24, 17.907], [6.308, 1.522, 18.117], [1.8, 8.616, 15.665], [7.92, 7.031, 20.021], [10.192, 0.146, 19.58], [4.743, 0.533, 23.691], [2.993, 8.273, 21.929], [5.922, 5.368, 15.485], [6.493, 5.749, 21.734], [3.074, 5.687, 19.643], [4.742, 1.908, 22.22], [9.992, 3.018, 21.931], [6.493, 4.492, 23.316], [8.24, 3.342, 23.746], [4.741, 7.159, 22.218], [8.115, 2.859, 18.288], [8.242, 8.59, 23.743], [4.581, 8.351, 18.422], [4.784, 1.695, 20.125], [1.244, 3.34, 23.746], [8.62, 0.862, 17.286], [6.494, 9.741, 23.32], [9.994, 8.27, 21.928], [1.24, 5.781, 23.696], [10.182, 5.216, 19.584], [4.826, 6.986, 20.065], [9.996, 5.742, 21.735], [2.871, 0.405, 19.644], [2.987, 5.747, 21.737], [4.743, 3.342, 23.746], [1.473, 3.143, 16.494], [3.498, 8.941, 14.513], [1.242, 7.153, 22.221], [3.905, 4.566, 17.287], [6.531, 5.514, 19.641], [8.27, 4.418, 19.786], [1.243, 8.589, 23.748], [8.242, 5.784, 23.687], [1.242, 6.626, 20.095], [2.992, 4.491, 23.319], [8.242, 1.905, 22.221], [10.063, 3.427, 18.386], [4.66, 9.73, 19.857], [1.243, 1.904, 22.22], [6.492, 3.025, 21.926], [10.539, 0.965, 15.252], [1.659, 4.313, 19.107], [1.207, 1.685, 20.15], [6.495, 0.499, 21.739], [9.993, 4.49, 23.32], [1.24, 0.53, 23.692], [3.013, 2.035, 18.266], [4.704, 4.417, 19.842], [5.062, 2.636, 16.066], [6.082, 7.049, 16.14], [9.712, 6.514, 18.205], [0.656, 1.066, 17.904], [3.851, 6.907, 14.49], [8.572, 2.976, 16.016], [3.023, 9.782, 17.85], [4.922, 8.441, 16.212], [6.524, 4.083, 18.081], [9.771, 1.986, 12.157], [5.754, 0.29, 16.229], [8.222, 1.659, 19.958], [4.62, 4.223, 15.84], [6.173, 6.75, 17.852], [3.171, 6.962, 18.131], [7.548, 7.657, 15.886], [1.274, 2.785, 18.061], [2.022, 2.302, 14.261], [1.144, 7.795, 18.078], [8.055, 10.323, 10.789], [8.885, 1.37, 15.718]]}, "run_times": ["melt and quench of 2 cells with the learned potential PET-MAD, 64 runs (166 atoms): 2,355 to 5,177 s each on 4 vCPUs (AMD EPYC, Intel Xeon).", "r²SCAN relaxation, 128 runs (166 atoms): 123 to 894 s each on 16 vCPUs (AMD EPYC, Intel Xeon).", "HSE06 single point, 4 runs (166 atoms): 862 to 1,132 s each on 16 vCPUs (Intel Xeon)."]}